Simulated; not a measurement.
{"formula": "LaIrIn", "space_group": "Pnma", "property": "electric field gradients and quadrupole couplings", "method": {"name": "r²SCAN", "program": "dft", "known_error": "These runs use's own PAW data, which differ from the ground state's."}, "notes": ["The gradients are for atoms at rest. Vzz is the tensor's principal value of largest size. A coupling is the size of eQVzz/h, for the isotope's tabulated quadrupole moment Q (Stone, IAEA, INDC(NDS)-0833, 2021).", "Spin–orbit coupling is left out, which can move the gradients at and beside Ir and In. In our tests it moved some heavy elements' by next to nothing, and Bi's in Bi₂Se₃ by over half."], "caution": "Some of these results are doubtful; see the notes after them.", "values": {"sites": {"La": {"Vzz_1e21_V_per_m2": 5.18, "asymmetry": 0.06, "isotope": "139La", "quadrupole_coupling_size_MHz": 25.8, "highest_NQR_line_MHz": 5.53}, "Ir": {"Vzz_1e21_V_per_m2": 26.8, "asymmetry": 0.56, "Vzz_axis": "at 78° to its shortest bond (to In)", "isotope": "191Ir", "quadrupole_coupling_size_MHz": 529, "highest_NQR_line_MHz": 278}, "In": {"Vzz_1e21_V_per_m2": -8.44, "asymmetry": 0.32, "isotope": "115In", "quadrupole_coupling_size_MHz": 158, "highest_NQR_line_MHz": 26.1}}}, "structure": {"cell": {"a": 7.317, "b": 4.422, "c": 8.59}, "sites": [["La", "4c", 0.039, 0.25, 0.1779], ["Ir", "4c", 0.2549, 0.25, 0.8746], ["In", "4c", 0.1378, 0.25, 0.5614]], "relaxed_in": "r²SCAN", "starting_structure": "a calculated one from the Alexandria database"}, "ground_state": {"method": "r²SCAN", "program": "dft", "energy_above_hull_meV_per_atom": 0, "magnetic_order": "none"}, "notes_on_the_results": {"notes": ["By Löwdin's projections in the DFT code, Ir's d orbitals hold 8.18 electrons, and dxy + dx²−y² − (dxz + dyz)/2 − dz² is −0.03, with z along the axis of Vzz. These counts move charge from anions to cations, so they compare only between sites with like neighbours, and to about 0.03 electron. A positive imbalance makes Vzz more positive, but uneven p orbitals, which aren't counted, often outweigh it.", "The gradient at Ir is less sure than the known error says.", "At La and In, a coarser mesh of k-points may change the gradient by up to a quarter, or by 0.04 × 10²¹ V/m² where it is small."]}, "run_times": {"this_property": ["r²SCAN single point with electric field gradients (12 atoms, 672 k-points): 2.5 min on 4 vCPUs (Intel Xeon).", "r²SCAN single point with electric field gradients on a coarser k-mesh as a check (12 atoms, 320 k-points): 80 s on 4 vCPUs (Intel Xeon).", "r²SCAN single point (12 atoms, 320 k-points): 13 s on 16 vCPUs (AMD EPYC).", "Together these used 19 vCPU-minutes."]}}